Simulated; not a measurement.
{"material": "amorphous SiO₂/largely crystalline HfO₂ with an oxide layer of 50% Sn and 50% W, at 10.9×10¹⁴ cations/cm²", "family": "thinner and thicker dipole layers between amorphous silica and largely crystalline hafnia", "design": {"dopant": "W", "codopant": "Sn", "share": 50, "cations": 12}, "added_cations_1e14_per_cm2": {"Sn": 5.44, "W": 5.44}, "method": "Learned potentials made this structure. NEP89 quenched the two films, and PET-MAD relaxed them, and then, with every mass set to 25 u, melted the middle of the stack at 5000 K, held it at 3200 K for 4.5 ps, cooled it to 1400 K in 9 ps and then to 100 K, and relaxed it. r²SCAN at 500 eV (PAW, Γ point, dipole correction) then relaxed it for up to 12 steps, towards 0.12 eV/Å. Atoms tagged 0 stayed where the potentials put them, and those tagged 2 moved as one body. The undoped stacks' and crystalline oxides' values were calculated beforehand in the DFT code, with the same PAW files. A threshold shift is the vacuum step of a blank, which is the same stack with a layer of HfO₂, less this stack's. The blank's layer has as many cations as this one. What HSE06 adds to the blank is taken from a blank with eight. No cell was tested for whether bonds still join the silica to the hafnia.", "check_against_measurements": "At this dose the method failed its check. With La, Al and Y, mean shifts from the blank were 0.37 V off, where predicting no shift gives 0.29, though the three came out in the measured order. From the stack with no layer, which wasn't the check's zero, they were 0.20 V off. The measured values were interpolated or scaled from other doses, and the other elements and quantities are unchecked at this one. No measured shift was compared for Sn. No measured shift was compared for W.", "limits": "There is no silicon channel, gate metal or fixed charge, and the layer was put at the interface by hand. The potentials have no explicit long-range electrostatics. PET-MAD's energies favour large dipoles more than r²SCAN's do, so it probably exaggerates differences between layers. The slab's free faces can set its gap. The melt's height is fixed by an assumed volume for each oxide, which the added thickness mostly repeats.", "note": "This is one small glass. Its step scatters from glass to glass by 0.6 to 1.2 V, depending on the layer, so only the mean of many is a prediction. A state's shares are as the DFT code divides it among the atoms, and another division would give other shares.", "zero_of_the_shifts": "The blank only adds HfO₂ to HfO₂, which should shift nothing, yet its vacuum step lies 0.41 ± 0.05 V from that of the stack with no layer, for an unknown cause. So the zero of these shifts is unsure by about that much, and those from the blank were mostly more negative than the measured ones.", "threshold_shift_of_all_cells_V": {"mean": -0.424, "standard_error": 0.084, "cells": 115, "mean_from_the_stack_with_no_layer": -0.031}, "r2SCAN": {"vacuum_step_hafnia_less_silica_eV": -2.125, "slab_gap_eV": 3.303, "highest_filled_state_shares": {"O": 0.96, "Si": 0.03, "Hf": 0.0, "W": 0.0, "Sn": 0.01}, "lowest_empty_state_shares": {"O": 0.41, "Si": 0.0, "Hf": 0.04, "W": 0.49, "Sn": 0.06}, "threshold_shift_V": 0.687, "largest_force_left_eV_per_angstrom": 0.118, "dopants": {"Sn": {"effective_coordination_number": 5.39, "oxygen_bond_angstrom": 2.03, "share_of_its_oxygens_on_Si": 0.16, "share_of_its_oxygens_on_Hf": 0.32}, "W": {"effective_coordination_number": 4.31, "oxygen_bond_angstrom": 1.806, "share_of_its_oxygens_on_Si": 0.08, "share_of_its_oxygens_on_Hf": 0.12}}, "Si_O_Si_bridges": 45, "oxygens_on_one_Si": 6, "O_O_bonds": 0}, "structure_from_the_learned_potentials": {"cell_angstrom": [10.5, 10.5, 32.0], "elements": "O Si Si O O Si Si O O Si O O O O O O Si Si O O O O O Si O O O O O Si O O Si Si Si O O O O O Si O Si O O Si O Si O O O O O O Si Si Si O Si O Si O O O O O Si Si Si O O O O O Hf O O O O O Hf O Hf O Hf O O O O Hf O O O O O Hf O Hf Hf O Hf O O Hf Hf O O O O Hf O O Hf O O Hf Hf O Hf Hf O Hf Hf O O O Hf O O O O Hf O Hf O O Hf Hf O O O O O O W Sn O O O O O O O W O O O O W O O Sn Sn W O O W O O O O O W O Sn O O Sn O O O O O Sn O O", "tags": "100010010110110111110011000011111010011100101100100110011100101100100111222212212121221211222221122221211212112212211212111111212112211222111111111111111111111111111111111111111111111111", "positions_angstrom": [[0.729, 3.739, 10.611], [0.858, 0.258, 6.642], [0.683, 7.931, 6.294], [0.767, 7.976, 7.924], [7.684, 9.049, 17.148], [5.648, 7.048, 6.549], [1.409, 3.101, 6.707], [4.996, 2.044, 18.993], [6.904, 7.275, 5.496], [1.694, 1.306, 12.045], [0.222, 0.998, 11.413], [8.52, 2.298, 8.169], [2.963, 6.815, 17.266], [6.134, 9.811, 12.077], [2.857, 6.079, 8.014], [1.62, 2.23, 13.376], [1.843, 6.181, 12.329], [6.868, 10.484, 10.774], [0.507, 5.896, 13.163], [1.943, 8.872, 10.222], [10.346, 3.455, 6.449], [1.143, 9.414, 5.76], [2.389, 10.366, 12.356], [9.886, 10.136, 11.19], [4.306, 6.373, 5.893], [8.108, 4.556, 6.948], [7.948, 8.412, 7.581], [8.141, 2.042, 5.696], [8.361, 0.008, 11.336], [7.636, 2.599, 9.51], [9.969, 3.097, 15.28], [1.964, 6.121, 10.688], [5.428, 5.919, 11.653], [8.178, 8.204, 5.96], [6.688, 8.362, 12.598], [1.36, 10.481, 8.165], [1.685, 6.778, 5.766], [2.52, 1.905, 10.767], [6.46, 9.441, 9.59], [0.135, 9.023, 12.129], [8.206, 0.493, 6.25], [6.148, 6.028, 7.697], [9.762, 3.954, 11.265], [6.993, 0.261, 7.345], [2.632, 4.822, 13.002], [1.76, 8.967, 11.862], [1.627, 2.932, 8.294], [8.802, 3.104, 6.773], [9.972, 9.526, 9.679], [5.395, 8.51, 7.278], [6.852, 3.969, 9.199], [8.72, 2.954, 10.602], [4.53, 6.24, 10.326], [9.749, 0.4, 6.764], [2.838, 5.842, 6.42], [2.013, 3.126, 9.844], [8.164, 6.369, 10.792], [9.49, 5.549, 11.118], [6.639, 9.308, 8.013], [1.596, 1.596, 6.074], [4.02, 4.442, 13.837], [2.412, 4.269, 6.134], [5.484, 7.293, 12.527], [6.636, 1.458, 10.112], [9.667, 7.594, 5.771], [8.064, 9.692, 5.255], [3.15, 5.72, 9.619], [0.899, 9.18, 9.015], [7.376, 5.182, 8.265], [8.176, 6.287, 9.16], [7.913, 7.784, 11.618], [3.273, 4.122, 9.745], [4.642, 6.586, 24.934], [4.312, 8.336, 26.744], [3.163, 10.086, 26.318], [7.12, 4.836, 26.698], [8.54, 5.826, 20.707], [9.565, 8.339, 26.742], [7.163, 10.09, 24.739], [5.83, 6.91, 16.317], [0.499, 1.336, 25.212], [0.731, 8.203, 17.261], [5.756, 4.836, 25.22], [8.927, 2.784, 21.492], [3.166, 3.086, 26.316], [1.868, 4.842, 26.694], [1.833, 1.394, 19.657], [7.169, 6.58, 24.737], [3.809, 10.121, 21.033], [7.277, 9.927, 22.539], [4.639, 3.086, 24.925], [4.638, 10.089, 24.934], [9.89, 6.59, 24.929], [1.867, 1.336, 26.684], [9.564, 4.842, 26.745], [2.309, 10.096, 22.668], [8.801, 0.798, 13.963], [8.419, 6.587, 26.322], [5.754, 1.338, 25.223], [9.562, 1.332, 26.74], [8.417, 3.087, 26.327], [0.544, 6.451, 21.344], [1.914, 3.09, 24.732], [2.188, 3.188, 22.65], [4.667, 4.971, 21.346], [7.169, 3.087, 24.74], [3.291, 4.901, 22.922], [9.89, 3.09, 24.936], [9.896, 0.611, 19.143], [10.474, 1.401, 21.015], [9.884, 10.086, 24.924], [7.123, 8.336, 26.69], [9.964, 4.675, 21.624], [1.914, 10.084, 24.731], [1.918, 6.586, 24.732], [7.26, 3.2, 22.56], [7.408, 6.542, 22.599], [4.308, 1.341, 26.744], [4.71, 8.282, 21.069], [3.166, 6.585, 26.32], [1.382, 4.676, 15.679], [8.115, 10.022, 19.382], [2.158, 6.621, 22.638], [5.376, 3.694, 16.817], [0.773, 4.795, 23.175], [0.842, 8.323, 23.11], [0.505, 4.84, 25.217], [3.564, 3.356, 20.971], [1.87, 8.338, 26.689], [7.157, 0.843, 18.368], [0.892, 10.044, 21.266], [8.417, 10.086, 26.32], [7.12, 1.341, 26.699], [10.315, 8.331, 21.257], [6.04, 8.327, 23.025], [4.31, 4.832, 26.739], [0.503, 8.34, 25.214], [5.752, 8.338, 25.22], [8.523, 4.848, 23.049], [0.7, 1.422, 23.026], [5.934, 4.881, 23.088], [6.492, 1.31, 22.902], [6.104, 6.63, 21.032], [10.166, 0.458, 16.407], [9.078, 1.568, 15.454], [7.087, 5.327, 19.42], [8.909, 6.974, 15.788], [6.408, 3.891, 20.872], [3.492, 6.58, 21.038], [4.056, 5.342, 15.132], [7.483, 2.054, 16.155], [7.845, 6.477, 17.972], [5.09, 1.134, 16.474], [1.226, 4.288, 17.416], [9.656, 3.524, 12.787], [5.062, 4.71, 12.652], [0.268, 5.545, 18.286], [4.108, 2.846, 14.221], [2.466, 8.283, 18.265], [2.396, 7.688, 12.624], [3.214, 1.434, 22.536], [9.69, 7.197, 17.816], [3.688, 1.475, 20.368], [3.689, 1.498, 15.448], [0.868, 3.298, 21.079], [5.146, 5.427, 18.976], [6.285, 2.366, 17.719], [2.488, 10.022, 17.673], [7.109, 8.454, 14.216], [6.535, 9.49, 20.666], [7.44, 3.535, 18.472], [6.911, 5.49, 11.266], [7.333, 7.792, 15.95], [8.614, 8.171, 22.441], [0.686, 3.991, 13.87], [9.267, 8.34, 19.46], [1.515, 8.091, 19.739], [4.46, 5.48, 17.079], [2.87, 4.255, 18.028], [0.3, 2.858, 17.914], [2.268, 1.942, 16.504], [8.798, 0.038, 21.312], [3.41, 10.495, 14.729], [0.999, 0.884, 17.873], [3.36, 8.356, 22.725], [4.116, 8.355, 19.091]]}, "structure_after_r2SCAN": {"cell_angstrom": [10.5, 10.5, 32.0], "elements": "O Si Si O O Si Si O O Si O O O O O O Si Si O O O O O Si O O O O O Si O O Si Si Si O O O O O Si O Si O O Si O Si O O O O O O Si Si Si O Si O Si O O O O O Si Si Si O O O O O Hf O O O O O Hf O Hf O Hf O O O O Hf O O O O O Hf O Hf Hf O Hf O O Hf Hf O O O O Hf O O Hf O O Hf Hf O Hf Hf O Hf Hf O O O Hf O O O O Hf O Hf O O Hf Hf O O O O O O W Sn O O O O O O O W O O O O W O O Sn Sn W O O W O O O O O W O Sn O O Sn O O O O O Sn O O", "tags": "100010010110110111110011000011111010011100101100100110011100101100100111222212212121221211222221122221211212112212211212111111212112211222111111111111111111111111111111111111111111111111", "positions_angstrom": [[0.863, 3.708, 10.671], [0.858, 0.258, 6.642], [0.683, 7.931, 6.294], [0.767, 7.976, 7.924], [7.994, 9.095, 17.04], [5.648, 7.048, 6.549], [1.409, 3.101, 6.707], [5.498, 2.108, 18.815], [6.904, 7.275, 5.496], [1.861, 1.278, 11.944], [0.372, 0.989, 11.346], [8.52, 2.298, 8.169], [3.499, 6.844, 17.198], [6.295, 9.8, 12.109], [2.857, 6.079, 8.014], [1.84, 2.228, 13.254], [1.982, 6.18, 12.312], [6.967, 10.497, 10.782], [0.659, 5.846, 13.144], [1.976, 8.85, 10.192], [10.346, 3.455, 6.449], [1.143, 9.414, 5.76], [2.539, 10.342, 12.29], [9.977, 10.151, 11.209], [4.306, 6.373, 5.893], [8.108, 4.556, 6.948], [7.948, 8.412, 7.581], [8.141, 2.042, 5.696], [8.465, 0.085, 11.342], [7.677, 2.625, 9.525], [10.367, 2.916, 15.213], [2.059, 6.109, 10.678], [5.564, 5.956, 11.57], [8.178, 8.204, 5.96], [6.88, 8.345, 12.571], [1.36, 10.481, 8.165], [1.685, 6.778, 5.766], [2.668, 1.87, 10.659], [6.531, 9.456, 9.604], [0.241, 9.049, 12.15], [8.206, 0.493, 6.25], [6.148, 6.028, 7.697], [9.868, 3.968, 11.257], [6.993, 0.261, 7.345], [2.829, 4.858, 12.982], [1.853, 8.958, 11.831], [1.627, 2.932, 8.294], [8.802, 3.104, 6.773], [9.99, 9.495, 9.714], [5.395, 8.51, 7.278], [6.852, 3.969, 9.199], [8.797, 3.016, 10.575], [4.611, 6.269, 10.284], [9.749, 0.4, 6.764], [2.838, 5.842, 6.42], [2.108, 3.12, 9.81], [8.312, 6.393, 10.715], [9.627, 5.565, 11.072], [6.639, 9.308, 8.013], [1.596, 1.596, 6.074], [4.25, 4.475, 13.754], [2.412, 4.269, 6.134], [5.655, 7.298, 12.489], [6.701, 1.479, 10.158], [9.667, 7.594, 5.771], [8.064, 9.692, 5.255], [3.225, 5.725, 9.592], [0.899, 9.18, 9.015], [7.376, 5.182, 8.265], [8.274, 6.263, 9.093], [8.081, 7.808, 11.548], [3.362, 4.126, 9.702], [5.312, 6.667, 24.785], [4.982, 8.416, 26.596], [3.833, 10.166, 26.17], [7.791, 4.917, 26.549], [9.126, 5.816, 20.472], [10.235, 8.419, 26.593], [7.834, 10.17, 24.59], [6.364, 6.765, 16.216], [1.17, 1.417, 25.063], [1.3, 8.249, 17.159], [6.426, 4.916, 25.071], [9.524, 2.843, 21.375], [3.836, 3.166, 26.167], [2.539, 4.922, 26.546], [2.379, 1.438, 19.518], [7.839, 6.661, 24.588], [4.382, 10.183, 20.859], [7.882, 9.991, 22.405], [5.31, 3.167, 24.777], [5.308, 10.169, 24.785], [10.561, 6.67, 24.78], [2.537, 1.417, 26.536], [10.234, 4.922, 26.596], [2.932, 10.153, 22.519], [9.351, 0.56, 13.872], [9.09, 6.667, 26.173], [6.424, 1.419, 25.074], [10.232, 1.412, 26.591], [9.088, 3.168, 26.178], [1.124, 6.53, 21.201], [2.584, 3.171, 24.583], [2.796, 3.265, 22.496], [5.264, 5.03, 21.168], [7.84, 3.167, 24.592], [3.916, 4.971, 22.755], [10.56, 3.171, 24.788], [10.449, 0.625, 19.063], [11.054, 1.473, 20.898], [10.554, 10.167, 24.775], [7.793, 8.416, 26.542], [10.565, 4.752, 21.462], [2.584, 10.164, 24.582], [2.588, 6.666, 24.583], [7.865, 3.271, 22.407], [8.0, 6.611, 22.436], [4.979, 1.421, 26.595], [5.303, 8.348, 20.895], [3.836, 6.666, 26.171], [1.68, 4.628, 15.568], [8.655, 10.076, 19.254], [2.768, 6.685, 22.472], [5.825, 3.674, 16.603], [1.403, 4.875, 23.016], [1.476, 8.391, 22.953], [1.175, 4.921, 25.068], [4.148, 3.419, 20.805], [2.541, 8.419, 26.54], [7.678, 0.918, 18.291], [1.47, 10.129, 21.168], [9.088, 10.166, 26.172], [7.79, 1.421, 26.55], [10.918, 8.414, 21.096], [6.67, 8.377, 22.89], [4.981, 4.912, 26.59], [1.174, 8.42, 25.065], [6.422, 8.418, 25.071], [9.14, 4.942, 22.883], [1.327, 1.516, 22.889], [6.56, 4.956, 22.924], [7.106, 1.382, 22.776], [6.703, 6.694, 20.849], [10.569, 0.349, 16.403], [9.501, 1.38, 15.354], [7.643, 5.334, 19.224], [9.466, 7.155, 15.668], [7.006, 3.924, 20.705], [4.084, 6.641, 20.87], [4.379, 5.37, 15.042], [7.852, 1.88, 15.937], [8.394, 6.526, 17.793], [5.476, 1.111, 16.365], [1.675, 4.26, 17.307], [9.767, 3.549, 12.793], [5.233, 4.708, 12.525], [0.756, 5.557, 18.165], [4.357, 2.876, 14.129], [3.033, 8.349, 18.139], [2.504, 7.692, 12.6], [3.83, 1.502, 22.377], [10.248, 7.238, 17.662], [4.236, 1.536, 20.209], [4.07, 1.513, 15.357], [1.463, 3.369, 20.935], [5.687, 5.411, 18.838], [6.767, 2.366, 17.511], [3.027, 10.091, 17.529], [7.418, 8.392, 14.154], [7.11, 9.55, 20.547], [7.93, 3.583, 18.184], [7.045, 5.541, 11.183], [7.792, 7.775, 15.885], [9.219, 8.219, 22.269], [0.906, 3.937, 13.765], [9.826, 8.389, 19.298], [2.114, 8.205, 19.639], [4.925, 5.447, 16.958], [3.346, 4.255, 17.865], [0.736, 2.858, 17.866], [2.639, 1.988, 16.402], [9.376, 0.094, 21.19], [3.745, 10.55, 14.587], [1.49, 0.893, 17.768], [3.986, 8.417, 22.561], [4.705, 8.425, 18.922]]}, "run_times": ["melt and quench of 2 cells with the learned potential PET-MAD, 64 runs (186 atoms): 2,515 to 9,291 s each on 4 vCPUs (AMD EPYC, Intel Xeon).", "r²SCAN relaxation, 127 runs (186 atoms): 167 to 864 s each on 16 vCPUs (AMD EPYC, Intel Xeon).", "HSE06 single point, 4 runs (186 atoms): 613 to 890 s each on 16 vCPUs (AMD EPYC)."]}